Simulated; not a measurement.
{"formula": "NiPt3Si4", "space_group": "P2_1/m", "property": "dilute substitutional solute", "of": {"solute": "Cr"}, "method": {"name": "r²SCAN supercell, relaxed in a fixed cell and corrected for its strain", "program": "dft", "known_error": "In pure non-magnetic metals, plain r²SCAN missed 22 measured heats of solution by 0.13 eV on average and up to 0.5, 32 changes of volume by 0.6 Å³ and up to 3.8, with transition metals' the worst, and 18 bindings with a vacancy by 0.07 eV and up to 0.2, and all three heats at saturation were 0.3 to 0.7 eV too high; no compound was checked."}, "notes": ["One atom of Cr took the place of one of Pt or Ni or Si in a supercell of 96 atoms that repeats every 11.0 Å, and the atoms were relaxed in the fixed cell. Each of eight unlike sites was calculated.", "No site between the atoms was calculated. Each relaxation kept its starting symmetry, so a lower form with less would have been missed. Zero-point motion and the entropy of vibrations are left out.", "An element's sites are numbered in the order in which the structure lists them.", "The values leave out spin–orbit coupling."], "values": {"replaces": "Pt", "site": ["Pt", "2e", 0.9995, 0.25, 0.841], "heat_of_solution_from_its_element_eV": -0.52, "chemical_potential_of_the_replaced_atom_for_that_heat_from_its_element_eV": -1.3, "heat_of_solution_at_saturation_eV": -0.04, "change_of_volume_Å3_per_solute_atom": -3.9, "solute_moment_μB": 1.7}, "structure": {"cell": {"a": 5.475, "b": 3.542, "c": 11.809, "beta": 90.08}, "sites": [["Ni", "2e", 0.002, 0.25, 0.3491], ["Pt", "2e", 0.5013, 0.25, 0.9006], ["Pt", "2e", 0.503, 0.25, 0.4035], ["Pt", "2e", 0.9995, 0.25, 0.841], ["Si", "2e", 0.306, 0.25, 0.7001], ["Si", "2e", 0.3152, 0.25, 0.217], ["Si", "2e", 0.82, 0.25, 0.0419], ["Si", "2e", 0.8422, 0.25, 0.5395]], "relaxed_in": "r²SCAN", "starting_structure": "an ordered model of a disordered alloy, made by putting other elements into a structure from the Materials Project or the Crystallography Open Database and relaxing it with the learned potential PET-OMat"}, "ground_state": {"method": "r²SCAN", "program": "dft", "energy_above_hull_meV_per_atom": 5, "magnetic_order": "none"}, "notes_on_the_results": {"notes": ["Its heat of solution on Pt3 is −0.52 eV, counted from antiferromagnetic bcc Cr (space group Im-3m), so dissolving it gives off heat. That is for the growth of the host that favours the solute most, with a chemical potential, counted from the element at 0 K, of −1.30 eV for Pt, in equilibrium with solid PtSi from the Materials Project and solid NiSi₂ from the Materials Project. It would be −0.35 eV on Ni, −0.29 eV on Pt1, 0.01 eV on Pt2, 0.34 eV on Si4, 0.41 eV on Si3, 0.61 eV on Si1 and 0.78 eV on Si2, in the growth that favours each. So those differences aren't site preferences. In a growth in which the host is poorest in Pt, the Cr prefers the site of Pt3 to that of Ni by 0.17 eV. In a growth in which the host is poorest in Ni, the Cr prefers the site of Pt3 to that of Ni by 0.17 eV. In a growth in which the host is poorest in Si, the Cr prefers the site of Pt3 to that of Ni by 0.17 eV. At saturation the heat on Pt3 is −0.04 eV, with chemical potentials, counted from the elements at 0 K, of −0.30 eV for Cr and −1.13 eV for Pt, in equilibrium with solid PtSi from the Materials Project, solid CrSi₂ from the Materials Project and solid CrNiSi from the Materials Project. With little or no cost even then, it may dissolve far beyond the dilute limit, or form a compound that isn't listed. r²SCAN puts the magnetic metal Cr too low in energy beside many of its compounds, so a heat that is counted from it may be some tenths of an eV too high, above all where the solute loses its moment.", "Relaxing moves the nearest atoms: 6 Si by 0.01 to 0.14 Å inwards; 2 Pt by 0.03 Å inwards on average. By the cell's stress and the host's bulk modulus, each atom of Cr would shrink the crystal by 3.9 Å³, or 27% of a mean atom's volume. The Cr has a moment of 1.66 μB. A real solute's may fluctuate or be screened, which this calculation can't show, and its size and heat depend on it. The cell has a net moment of 1.66 μB, along the solute's."]}, "run_times": {"this_property": ["Choice of a supercell: 2 s on 16 vCPUs (Intel Xeon).", "r²SCAN single point, 15 runs: from 23 s (16 atoms, 648 k-points) to 15 min (96 atoms, 108 k-points, spin-polarised) on 16 vCPUs (AMD EPYC), summing to 73 min.", "r²SCAN single point, 4 runs (96 atoms, 108 k-points, spin-polarised): 7.1 to 8.7 min each on 32 vCPUs (AMD EPYC), summing to 32 min.", "r²SCAN relaxation in a fixed cell, 24 runs (96 atoms, 12 k-points): from 74 s (4 steps) to 7.5 min (spin-polarised, 6 steps) on 16 vCPUs (AMD EPYC), summing to 76 min.", "Together these used 57 vCPU-hours.", "Its runs, timed or not, include those on the perfect crystal, but not any shared ones behind its elements' energies and its competing phases."]}}